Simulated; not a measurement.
{"formula": "TiFeIrGa", "space_group": "F-43m", "property": "phonon spectrum", "method": {"name": "harmonic phonons by finite displacements in r²SCAN", "program": "The DFT code for the forces and phonopy 4.13 for the interpolation, with our own scripts for the force constants and sums", "known_error": "In our tests of r²SCAN on magnetic insulators, mostly with a U, the highest optical frequency at Γ, without any longitudinal shift, was typically 1% from the measured one and at worst 35% (17 crystals), and the entropy, which lacks the spins' part, up to 22% too low (4)."}, "notes": ["The force constants are from frozen waves at 4 distinct wavevectors, on a superlattice that is at least 8 Å across.", "Its magnetic state has less symmetry than its space group, as has any distortion that comes with it, which can split modes, and where it makes two kinds of one named point, the softer is listed.", "On a superlattice under 10 Å across the displacements may be off by 5% or more, since it has few of the long waves on which they rest.", "The sums over the modes are given whether or not the crystal survives to each temperature, and leave out anharmonicity, thermal expansion and the spins' part.", "An instability between the calculated wavevectors could be missed, as could a weak one to a uniform strain.", "The Debye temperature is that of a Debye spectrum with the same mean frequency, and can lie far from the usual one, which rests on the sound waves.", "The dispersion's lines are in the reciprocal axes of the conventional cell, and run from Γ up to the wave that doubles the primitive cell. A point with * is interpolated, which is least sure for the lowest branches, and can make a real mode imaginary. On a superlattice under 10 Å across, a low mode with * can be off by half or more, as one was in our test of HfVGe. The moments make some equivalent directions unlike. Each line is only one of those, and its indices don't say which. Without the LO–TO splitting, its longitudinal modes may be too low at ζ = 0, and any interpolated point is less sure.", "The values leave out spin–orbit coupling.", "The remaining notes are on the crystal's structure and ground state.", "r²SCAN puts the magnetic metals Cr, Fe and Co too low in energy beside many of their compounds, so one that has been made can seem unstable, most of all where that element is among its competing phases.", "The ground state's two gaps alone don't show whether spin–orbit coupling has inverted the bands.", "r²SCAN can choose the wrong magnetic order, or give one to a crystal that really has none."], "caution": "Some of these results are doubtful; see the notes after them.", "values": {"has_imaginary_modes": false, "highest_frequency_cm-1": 341, "optical_frequencies_at_gamma_cm-1": [206, 206, 206, 238, 239, 239, 266, 266, 266], "frequencies_at_zone_boundary_cm-1": {"L": [106, 107, 150, 177, 177, 211, 235, 236, 245, 265, 266, 308], "X": [116, 116, 159, 179, 180, 181, 216, 216, 240, 284, 285, 341]}, "dispersion_cm-1": {"(ζ, 0, 0)": {"ζ = 0": [0, 0, 0, 206, 206, 206, 238, 239, 239, 266, 266, 266], "ζ = 1/4*": [42, 49, 79, 196, 200, 205, 235, 236, 239, 268, 269, 274], "ζ = 1/2*": [82, 90, 136, 179, 187, 199, 230, 231, 236, 275, 276, 300], "ζ = 3/4*": [110, 113, 157, 173, 177, 187, 223, 224, 235, 281, 282, 329], "ζ = 1": [116, 116, 159, 179, 180, 181, 216, 216, 240, 284, 285, 341]}, "(ζ, ζ, 0)": {"ζ = 0": [0, 0, 0, 206, 206, 206, 238, 239, 239, 266, 266, 266], "ζ = 1/4*": [65, 69, 106, 192, 197, 203, 229, 239, 241, 266, 271, 280], "ζ = 1/2*": [105, 114, 144, 178, 189, 207, 216, 235, 239, 274, 291, 294], "ζ = 3/4*": [115, 129, 148, 177, 181, 200, 214, 222, 242, 282, 288, 324], "ζ = 1": [116, 116, 159, 179, 180, 181, 216, 216, 240, 284, 285, 341]}, "(ζ, ζ, ζ)": {"ζ = 0": [0, 0, 0, 206, 206, 206, 238, 239, 239, 266, 266, 266], "ζ = 1/8*": [42, 43, 68, 201, 202, 203, 236, 237, 240, 266, 266, 273], "ζ = 1/4*": [77, 78, 120, 193, 193, 197, 235, 235, 243, 265, 266, 289], "ζ = 3/8*": [100, 100, 145, 182, 182, 205, 235, 235, 245, 265, 266, 303], "ζ = 1/2": [106, 107, 150, 177, 177, 211, 235, 236, 245, 265, 266, 308]}}, "density_of_states": {"bin_width_cm-1": 20, "percent_of_modes": [0, 0, 1, 1, 3, 10, 4, 7, 7, 12, 9, 16, 6, 11, 8, 5, 1, 0]}, "mean_frequency_cm-1": 206, "mean_frequency_by_element_cm-1": {"Ti": 268, "Fe": 219, "Ir": 142, "Ga": 196}, "debye_temperature_of_the_mean_frequency_K": 396, "widest_gap_cm-1": 18, "branch_groups": [{"branches": 3, "range_cm-1": [0, 159], "kinetic_energy_percent": {"Ir": 79, "Ga": 13}}, {"branches": 6, "range_cm-1": [173, 247], "kinetic_energy_percent": {"Fe": 44, "Ga": 39}}, {"branches": 3, "range_cm-1": [265, 341], "kinetic_energy_percent": {"Ti": 79}}], "zero_point_energy_meV_per_atom": 38.3, "vibrational_free_energy_meV_per_atom": {"50 K": 38, "100 K": 36, "200 K": 22, "298 K": -2, "600 K": -117, "1000 K": -329}, "vibrational_entropy_J_per_K_mol_atoms": {"50 K": 1.4, "100 K": 7.0, "200 K": 18.9, "298 K": 27.7, "600 K": 44.3, "1000 K": 56.8}, "isochoric_heat_capacity_J_per_K_mol_atoms": {"50 K": 4.0, "100 K": 12.9, "200 K": 20.6, "298 K": 22.8, "600 K": 24.4, "1000 K": 24.7}, "isochoric_specific_heat_at_298_K_J_per_g_K": 0.25, "mean_on_site_force_constant_N_per_m": {"Ti": 209, "Fe": 162, "Ir": 255, "Ga": 168}, "rms_displacement_along_one_axis_at_298_K_Å": {"Ti": 0.057, "Fe": 0.06, "Ir": 0.053, "Ga": 0.062}, "rms_displacement_along_one_axis_at_0_K_Å": {"Ti": 0.038, "Fe": 0.038, "Ir": 0.026, "Ga": 0.037}}, "structure": {"cell": {"a": 5.968}, "sites": [["Ti", "4a", 0, 0, 0], ["Fe", "4c", 0.25, 0.25, 0.25], ["Ir", "4d", 0.75, 0.75, 0.75], ["Ga", "4b", 0.5, 0.5, 0.5]], "relaxed_in": "r²SCAN", "starting_structure": "a calculated one from the Alexandria database"}, "ground_state": {"method": "r²SCAN", "program": "dft", "energy_above_hull_meV_per_atom": 46, "magnetic_order": "antiferromagnetic"}, "notes_on_the_results": {"notes": ["With so small a gap the electrons are smeared by 0.15 eV, as a metal's are, which can put some of them across it.", "The band gap in r²SCAN is too small for Born charges, so the LO–TO splitting is left out near Γ, and the top of each band of modes may be too low. So may the highest frequency, and any gap between the bands may be too wide or not be real.", "The zone's boundary is listed only where a wave doubles the cell. The softest mode there has 79% of its kinetic energy on Ir and 14% on Ga, and moves the atoms mostly across the wavevector. Ir moves furthest.", "The forces are those of its calculated antiferromagnetic order at 0 K.", "The remaining notes are on the crystal's structure and ground state.", "Calculated moments can open a gap as narrow as this crystal's in one that is really a metal, as r²SCAN's do in TaSe₂, though a real gap may also be wider."]}, "run_times": {"this_property": ["r²SCAN single point, 29 runs (spin-polarised): from 24 s (8 atoms, 1,372 k-points) to 3.1 min (16 atoms, 686 k-points) on 16 vCPUs (AMD EPYC), summing to 57 min.", "phonopy, phonon spectrum and thermal properties from given force constants (4 atoms): 2 s on 4 vCPUs (AMD EPYC).", "phonopy, phonon density of states from given force constants (4 atoms): 2 s on 4 vCPUs (AMD EPYC).", "phonopy, phonon dispersion from given force constants (4 atoms): 1 s on 4 vCPUs (AMD EPYC).", "Together these used 15 vCPU-hours."]}}